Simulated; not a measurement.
{"formula": "Ba5SrIn3", "space_group": "P6_3/mcm", "property": "electric field gradients and quadrupole couplings", "method": {"name": "r²SCAN", "program": "dft", "known_error": "In our tests on 74 crystals, 83 quadrupole couplings of various elements lay typically 10% from the measured ones, and within 25% four times in five, though small ones can be far off."}, "notes": ["The gradients are for atoms at rest. Vzz is the tensor's principal value of largest size. A coupling is the size of eQVzz/h, for the isotope's tabulated quadrupole moment Q (Stone, IAEA, INDC(NDS)-0833, 2021). A site's number counts its element's sites in the structure's order.", "Spin–orbit coupling is left out, which can move the gradients at and beside In. In our tests it moved some heavy elements' by next to nothing, and Bi's in Bi₂Se₃ by over half."], "caution": "Some of these results are doubtful; see the notes after them.", "values": {"sites": {"Ba1": {"Vzz_1e21_V_per_m2": 1.09, "asymmetry": 0.0, "isotope": "137Ba", "quadrupole_coupling_size_MHz": 6.21, "highest_NQR_line_MHz": 3.11}, "Ba2": {"Vzz_1e21_V_per_m2": 3.88, "asymmetry": 0.64, "isotope": "137Ba", "quadrupole_coupling_size_MHz": 22.2, "highest_NQR_line_MHz": 11.8}, "Sr": {"Vzz_1e21_V_per_m2": -2.02, "asymmetry": 0.0, "isotope": "87Sr", "quadrupole_coupling_size_MHz": 14.9, "highest_NQR_line_MHz": 2.48}, "In": {"Vzz_1e21_V_per_m2": -2.74, "asymmetry": 0.78, "Vzz_axis": "along c", "isotope": "115In", "quadrupole_coupling_size_MHz": 51.1, "highest_NQR_line_MHz": 8.08}}}, "structure": {"cell": {"a": 10.371, "c": 8.199}, "sites": [["Ba", "4d", "1/3", "2/3", 0], ["Ba", "6g", 0.3317, 0, 0.25], ["Sr", "2b", 0, 0, 0], ["In", "6g", 0.6697, 0, 0.25]], "relaxed_in": "r²SCAN", "starting_structure": "a calculated one from the Alexandria database"}, "ground_state": {"method": "r²SCAN", "program": "dft", "energy_above_hull_meV_per_atom": 39, "magnetic_order": "none"}, "notes_on_the_results": {"notes": ["At In, a coarser mesh of k-points changes the gradient by 6%.", "By Löwdin's projections, In's p orbital along the axis of Vzz holds 0.84 electrons, and the two across it 0.74 each on average. These counts move charge from anions to cations, so they compare only between sites with like neighbours, and to about 0.03 electron. In our tests an imbalance of under 0.2 electron followed the gradient poorly.", "At Ba1, Ba2 and Sr, a coarser mesh of k-points may change the gradient by up to a quarter, or by 0.04 × 10²¹ V/m² where it is small."]}, "run_times": {"this_property": ["r²SCAN single point with electric field gradients, 2 runs (18 atoms): 18 s (288 k-points) and 18 s (150 k-points) on 16 vCPUs (AMD EPYC).", "r²SCAN single point (18 atoms, 150 k-points): 19 s on 16 vCPUs (AMD EPYC).", "Together these used 15 vCPU-minutes."]}}